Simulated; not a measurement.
{"formula": "Co2RhIr2", "space_group": "Cmmm", "property": "relaxed structure and formation energy", "method": {"name": "r²SCAN", "program": "dft", "known_error": "On magnetic metals in our tests, it missed measured formation enthalpies by 0.08 eV per atom and volumes by 2% on average. Its competing phases and elements may have used any of our builds. Put on one zero, their energies agreed within 0.13 meV per atom in nine of ten, but about one magnetic run in fifty ended in another state."}, "notes": ["A learned potential took the relaxation's first steps, and DFT finished it. No distortion of lower symmetry was looked for, except any that an order of spins or orbitals brings, so the crystal may be unstable against one.", "The values with spin–orbit coupling rest on a further run, with no atom moved and the spins started along c. All the others leave it out.", "The hull is built from a list of measured and predicted phases of these elements, in the same method. Most of those were relaxed by a learned potential and then loosely by DFT, which in a few left the potential's cell as it was.", "In our tests the cohesive energies of 22 transition metals missed by 0.4 eV per atom on average, and a compound carries its elements' errors in proportion.", "The states at the Fermi level are averaged over about 0.1 eV.", "The formation energy is relative to ferromagnetic fcc Co (lower in r²SCAN than its usual form), fcc Rh and fcc Ir.", "Our list of phases has no other structure of this formula, so none was compared.", "r²SCAN puts the magnetic metals Cr, Fe and Co too low in energy beside many of their compounds, so one that has been made can seem unstable, most of all where that element is among its competing phases. In our tests, the formation energies of CoSb, Co₂P, Zr₂Co, HfCo₂, FeGe, FeSi and Cr₃Si lay about 0.1 to 0.2 eV per atom above measured ones, but those of Pt's alloys with Cr or Fe (CrPt₃, FePt, FePt₃ and Fe₃Pt) lay about as far below.", "r²SCAN can give a metal moments that are too large, or that the real one lacks, and can choose the wrong order."], "structure": {"cell": {"a": 3.965, "b": 12.304, "c": 2.649}, "sites": [["Co", "4i", 0, 0.2029, 0], ["Rh", "2a", 0, 0, 0], ["Ir", "4j", 0, 0.3882, 0.5]], "relaxed_in": "r²SCAN", "before_relaxation": {"source": "a calculated one from the Alexandria database", "space_group": "Cmmm", "cell": {"a": 3.952, "b": 12.459, "c": 2.663}, "sites": [["Co", "4i", 0, 0.2026, 0], ["Rh", "2a", 0, 0, 0], ["Ir", "4j", 0, 0.3873, 0.5]]}}, "values": {"formation_energy_eV_per_atom": 0.044, "energy_above_hull_meV_per_atom": 60, "cohesive_energy_eV_per_atom": 5.78, "band_gap_eV": 0.0, "states_at_fermi_level_per_eV_per_atom": 1.01, "unenhanced_sommerfeld_coefficient_mJ_per_K2_per_mol_of_atoms": 2.39, "density_g_per_cm3": 15.55, "volume_Å3_per_atom": 12.92, "magnetic_order": "antiferromagnetic", "kind_of_order_is_decided_in_this_method": true, "net_moment_μB_per_formula_unit": 0.0, "formation_energy_with_spin_orbit_eV_per_atom": 0.038, "band_gap_with_spin_orbit_eV": 0.0, "states_at_fermi_level_with_spin_orbit_per_eV_per_atom": 1.06, "dimensions_of_bonding": 3, "is_polar": false, "nearest_neighbours_Å": {"Co–Co": 2.3, "Co–Rh": 2.5, "Co–Ir": 2.63}, "neighbours": {"Co": "4 Co (2 at 2.30 and 2 at 2.65 Å), 1 Rh at 2.50 Å and 6 Ir (4 at 2.63 and 2 at 2.64 Å)", "Rh": "2 Co at 2.50 Å, 2 Rh at 2.65 Å and 8 Ir at 2.75 Å [cuboctahedron]", "Ir": "6 Co (4 at 2.63 and 2 at 2.64 Å), 3 Ir (2 at 2.65 and 1 at 2.75 Å) and 4 Rh at 2.75 Å"}, "lowest_mixture_of_other_formulas": [{"formula": "RhIr2", "space_group": "Immm", "share_of_atoms": 0.6, "formation_energy_eV_per_atom": -0.027, "structure_is_from": "Alexandria"}, {"formula": "Co", "share_of_atoms": 0.4}], "energy_above_that_mixture_meV_per_atom": 60}, "run_times": {"relaxation_and_ground_state": ["The learned potential PET-OMat, first guess at the structure, which DFT may not use (5 atoms): 13 s on 4 vCPUs (Intel Xeon).", "r²SCAN single point, 13 runs: from 15 s (5 atoms, 140 k-points, spin-polarised) to 66 s (5 atoms, 1,404 k-points, spin-polarised) on 4 vCPUs (Intel Xeon), summing to 6.7 min.", "r²SCAN single point, 6 runs (spin-polarised): from 14 s (10 atoms, 240 k-points, light settings) to 25 s (20 atoms, 135 k-points, light settings) on 16 vCPUs, summing to 1.8 min.", "r²SCAN relaxation, 4 runs (spin-polarised): from 16 s (5 atoms, 560 k-points, 6 steps) to 27 s (10 atoms, 280 k-points, 6 steps) on 16 vCPUs (Intel Xeon), summing to 80 s.", "r²SCAN single point with band energies (10 atoms, 672 k-points, bands at 306 k-points, spin-polarised): 47 s on 16 vCPUs (Intel Xeon).", "r²SCAN single point with density of states (10 atoms, 144 k-points, 1,152-point k-mesh for the density of states, spin-polarised): 40 s on 16 vCPUs (Intel Xeon).", "r²SCAN+SOC single point with density of states (10 atoms, 144 k-points, 1,152-point k-mesh for the density of states): 71 s on 16 vCPUs (Intel Xeon).", "Together these used 2.0 vCPU-hours."]}}